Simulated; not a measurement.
{"formula": "SrSn2Se4", "space_group": "Fdd2", "property": "relaxed structure and ground state", "method": {"name": "PBE+D3", "program": "dft", "in_general": "The crystal is relaxed with density functional theory in a plane-wave PAW code, using PBE+D3, with spin. That is PBE, a GGA functional, with the D3(BJ) correction for dispersion forces. DFT starts from a learned potential's guess (PET-MAD or PET-OMat) where that lies near the starting structure, and from the starting structure too where the guess goes far. A few collinear magnetic orders are tried wherever a moment survives, and the relaxation keeps the starting symmetry unless such an order lowers it. All this is at 0 K, for perfectly ordered crystals, without zero-point energy, spin–orbit coupling or a Hubbard U."}, "structure": {"cell": {"a": 20.918, "b": 20.994, "c": 14.866}, "sites": [["Sr", "8a", 0, 0, 0], ["Sr", "8a", 0, 0, 0.477], ["Sr", "16b", 0.0033, 0.2465, 0.9902], ["Sn", "16b", 0.0594, 0.1262, 0.1969], ["Sn", "16b", 0.0879, 0.3779, 0.2659], ["Sn", "16b", 0.1072, 0.3733, 0.7703], ["Sn", "16b", 0.1114, 0.1247, 0.7505], ["Se", "16b", 0.0385, 0.3741, 0.5919], ["Se", "16b", 0.0231, 0.1218, 0.8689], ["Se", "16b", 0.015, 0.128, 0.3566], ["Se", "16b", 0.029, 0.3764, 0.0787], ["Se", "16b", 0.1091, 0.2251, 0.652], ["Se", "16b", 0.1086, 0.0248, 0.6504], ["Se", "16b", 0.1183, 0.2255, 0.1427], ["Se", "16b", 0.1186, 0.027, 0.1425]], "relaxed_in": "PBE+D3", "starting_structure": "a measured one from the Crystallography Open Database", "before_relaxation": {"space_group": "Fdd2", "cell": {"a": 21.892, "b": 21.893, "c": 13.547}, "sites": [["Sr", "8a", 0, 0, 0], ["Sr", "8a", 0, 0, 0.4948], ["Sr", "16b", 0.0018, 0.2473, 0.9958], ["Sn", "16b", 0.0683, 0.1254, 0.2067], ["Sn", "16b", 0.0741, 0.3748, 0.2785], ["Sn", "16b", 0.1127, 0.3761, 0.7489], ["Sn", "16b", 0.114, 0.1246, 0.7488], ["Se", "16b", 0.0317, 0.3755, 0.6107], ["Se", "16b", 0.0337, 0.1231, 0.8794], ["Se", "16b", 0.0359, 0.127, 0.3844], ["Se", "16b", 0.0369, 0.3743, 0.0979], ["Se", "16b", 0.1205, 0.2153, 0.6332], ["Se", "16b", 0.121, 0.0355, 0.6299], ["Se", "16b", 0.1222, 0.2156, 0.1301], ["Se", "16b", 0.1227, 0.034, 0.1329]]}}, "values": {"volume_Å3_per_atom": 29.15, "density_g_per_cm3": 5.22, "formation_energy_eV_per_atom": -0.839, "band_gap_eV": 1.16, "least_direct_gap_eV": 1.2, "magnetic_order": "none"}, "measured": ["The calculation began from the structure of COD 4000406 (Assoud et al., Chemistry of Materials, 2004, doi:10.1021/cm0499242)."], "notes_on_the_results": {"notes": ["Relaxed SrSn₂Se₄: space group Fdd2, 56 atoms in the primitive cell, 29.15 Å³ per atom, 5.22 g/cm³", "Neighbours: Sr1 and Sr3 have 8 Se at 3.08 to 3.42 Å [distorted SrSe₈ triangular dodecahedron]. Sr2 has 8 Se at 3.06 to 3.47 Å. Sn1 and Sn4 have 4 Se at 2.55 to 2.57 Å [SnSe₄ tetrahedron, angles 101 to 119°]. Sn2 and Sn3 have 4 Se at 2.78 to 3.04 Å [SnSe₄, with angles of 85 to 136°; 2 more Se at 3.56 to 3.64 Å]. Se1, Se3, Se4, Se5, Se7 and Se8 have 2 Sn (1 at 2.55 to 2.57 and 1 at 2.86 to 3.04 Å) and 2 Sr at 3.06 to 3.42 Å. Se2 has 2 Sn at 2.55 and 2.78 Å (103° apart) and 2 Sr at 3.21 and 3.25 Å. Se6 has 2 Sn at 2.57 and 2.92 Å (78° apart) and 2 Sr at 3.24 and 3.47 Å. The shortest Sn–Sn distance is 3.44 Å and Sr–Sn 3.91 Å.", "DFT ends in this structure both from the starting structure and from a learned potential's guess.", "Formation energy: −0.839 eV per atom, from fcc Sr (space group Fm-3m), white Sn (space group I4_1/amd; PBE+D3 puts this form 49 meV per atom lower than grey Sn) and trigonal Se (space group P3_121).", "Magnetism: no moments survive from a start with parallel spins.", "Band gap (PBE+D3): 1.16 eV, indirect, from a point near k = (0.34, 0, 0.3) to a point near k = (0, 0, 0.4). At their nearest, the two edges' k-points lie 0.11 Å⁻¹ apart. The least direct gap is 1.20 eV, at a point near k = (0.17, 0, 0.39). Here k is in the reciprocal axes of the conventional cell."]}, "run_times": {"this_calculation": ["The learned potential PET-MAD, first guess at the structure, which DFT may not use (56 atoms): 29 s on 4 vCPUs (AMD EPYC).", "PBE+D3 single point, 3 runs (56 atoms): from 36 s to 55 s (both of those: 2×2×2 k-mesh, spin-polarised) on 16 vCPUs, summing to 2.1 min.", "PBE+D3 relaxation, 3 runs (56 atoms, 2×2×2 k-mesh): from 19 s (2 steps) to 8.4 min (10 steps) on 16 vCPUs, summing to 12 min.", "PBE+D3 single point with band energies, 4 runs (56 atoms, 2×2×2 k-mesh): from 46 s (bands at 15 k-points) to 2.7 min (bands at 30 k-points) on 16 vCPUs, summing to 6.4 min.", "s-dftd3, D3 dispersion energies at several volumes (56 atoms): 1 s on 4 vCPUs (AMD EPYC).", "Together these used 5.5 vCPU-hours."]}}